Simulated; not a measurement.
{"formula": "C12H10Cl2N2O4Pd", "space_group": "P-1", "property": "orbital make-up of the electronic states", "method": {"name": "r²SCAN+rVV10, with Löwdin's projections of the states", "program": "our DFT code", "known_error": "In our tests on 61 crystals, our DFT code and VASP agreed within 0.05 eV on a centre and 1 point on a share nine times in ten, but another choice of orbitals often changes a share by 10 to 60% of itself, and typically moves a centre by 0.1 eV, or by 0.3 for an early metal's d and 0.7 for a metal's p."}, "notes": ["Our DFT code projects the states on free atoms' orbitals, made orthogonal by Löwdin's method, and our own script averages over energy, so counts and shares are approximate.", "A shell's centre is the mean energy of the middle 80% of its filled states, over all its element's atoms, and its marks are the means around their 10% and 90% points. Its count includes its share of the bonds, so a formally empty shell has one too.", "Energies are from the valence-band top, and states are counted down to −12 eV. A shell may have gaps between its marks, so its centre is a mean and needn't be a level. Weight in a distant band can pull a mark far out, and the centre too.", "The shares of the highest filled and the lowest empty state are means over any states that are degenerate with them. Those within 0.3 eV can differ, since a flatter band nearby can outweigh that state.", "The rest of the states lies in shells that aren't named, such as most elements' outer s, or in no orbital, as between the atoms. Most metals' empty p shells aren't projected on, so their neighbours' counts and shares take in part of that weight."], "caution": "Some of these results are doubtful; see the notes after them.", "structure": {"cell": {"a": 3.773, "b": 7.52, "c": 12.157, "alpha": 75.25, "beta": 91.82, "gamma": 80.61}, "sites": [["N", "2i", 0.0292, 0.9025, 0.8602], ["H", "2i", -0.0193, 0.5035, 0.7919], ["H", "2i", 0.1405, 0.339, 0.0535], ["H", "2i", 0.185, 0.1402, 0.7622], ["H", "2i", 0.3208, 1.0033, 0.5974], ["H", "2i", 0.3495, 0.4056, 0.5602], ["Pd", "1a", 0, 0, 0], ["C", "2i", 0.0368, 0.27, 0.1321], ["C", "2i", 0.0292, 0.6446, 0.7807], ["C", "2i", 0.1426, 1.0008, 0.7632], ["C", "2i", 0.1687, 0.7404, 0.6831], ["C", "2i", 0.2162, 0.9237, 0.6727], ["C", "2i", 0.2925, 0.6431, 0.5958], ["O", "2i", 0.2237, 0.4733, 0.6144], ["O", "2i", 0.4579, 0.7163, 0.5154], ["Cl", "2i", 0.3806, 0.7313, 0.1023]], "relaxed_in": "r²SCAN+rVV10", "starting_structure": "a measured one from the Crystallography Open Database"}, "values": {"filled_shells": {"N 2p": {"electrons_per_atom": 3.1, "centre_eV": -5.57, "lower_mark_eV": -8.4, "upper_mark_eV": -2.9}, "H 1s": {"electrons_per_atom": 0.6, "centre_eV": -6.79, "lower_mark_eV": -10.2, "upper_mark_eV": -4.4}, "Pd 4d": {"electrons_per_atom": 8.7, "centre_eV": -1.97, "lower_mark_eV": -5.0, "upper_mark_eV": -0.4}, "C 2p": {"electrons_per_atom": 2.4, "centre_eV": -5.85, "lower_mark_eV": -9.3, "upper_mark_eV": -2.4}, "O 2p": {"electrons_per_atom": 4.5, "centre_eV": -5.4, "lower_mark_eV": -9.5, "upper_mark_eV": -2.7}, "Cl 3p": {"electrons_per_atom": 5.5, "centre_eV": -2.17, "lower_mark_eV": -4.2, "upper_mark_eV": -0.6}}, "shares_within_0.3_eV_of_the_valence_band_top_percent": {"Pd 4d": 56, "Cl 3p": 35, "N 2p": 2, "C 2p": 1, "H 1s": 1, "the rest": 5}, "shares_within_0.3_eV_of_the_conduction_band_bottom_percent": {"C 2p": 61, "N 2p": 17, "O 2p": 15, "Pd 4d": 2, "Cl 3p": 1, "the rest": 4}, "shares_of_the_highest_filled_state_percent": {"Pd 4d": 62, "Cl 3p": 27, "N 2p": 3, "C 2p": 1, "the rest": 6}, "shares_of_the_lowest_empty_state_percent": {"C 2p": 63, "N 2p": 16, "O 2p": 15, "Cl 3p": 1, "Pd 4d": 1, "the rest": 4}}, "ground_state": {"method": "r²SCAN+rVV10", "program": "our DFT code", "energy_above_hull_meV_per_atom": 204, "magnetic_order": "none"}, "notes_on_the_results": {"notes": ["What a shell has below the lowest energy that is counted, as in the 2s bands of N, O and F, is left out, so its count can be short. That limit may run through a band here, so the marks and centres of H 1s may depend on it.", "The remaining notes are on the crystal's structure and ground state.", "Its volume ends 7% smaller than in the measured structure from which it began. The calculation leaves out thermal and zero-point expansion.", "In our tests on crystals of molecules, so narrow a gap in r²SCAN+rVV10 was typically 25 to 40% narrower than HSE06's."]}, "run_times": {"this_property": ["Our DFT code, r²SCAN+rVV10 single point with density of states (31 atoms, 84 k-points, 600-point k-mesh for the density of states): 53 s on 16 vCPUs (AMD EPYC)."]}}